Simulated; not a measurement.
{"formula": "K2ReBr6", "space_group": "Fm-3m", "property": "infrared spectrum", "method": {"name": "r²SCAN+rVV10, from the harmonic vibrations at Γ and the Born charges, with those charges from Berry phases, and with the electronic permittivity in HSE06", "program": "dft", "known_error": "In our tests of r²SCAN on 200 measured infrared and Raman lines of 41 crystals, half of the frequencies were within 1.6% and nine in ten within 7%, soft ones worst, but no intensity was compared with a measurement; none of those tests was on a magnet."}, "notes": ["By symmetry, the optical modes are A1g + Eg + 2T2g, seen in Raman spectra alone; 3T1u, seen in infrared spectra alone; and T1g + T2u, seen in neither.", "Only a few kinds of bond are examined in naming a mode's motion, so it may also stretch others.", "The magnetic order has less symmetry than the atoms, and the modes are averaged over its domains, so any splitting that it causes is left out.", "The lines are at their harmonic, transverse frequencies, and a negative one is imaginary. Stability away from Γ wasn't calculated. Intensities are areas, averaged over directions and for a mole of the formula as it's written. A relative one has the largest as 100, and is null where symmetry forbids the line. Only the main shares of the kinetic energy are given.", "The values leave out spin–orbit coupling.", "The remaining notes are on the crystal's structure and ground state.", "Without a U, the gap in r²SCAN+rVV10 of a compound with moments on an open d shell can be several times too narrow.", "The magnetic orders were compared without spin–orbit coupling, which is strong on Re, and can change which is lowest.", "r²SCAN+rVV10 can choose the wrong magnetic order, or give one to a crystal that really has none."], "caution": "Some of these results are doubtful; see the notes after them.", "values": {"infrared_active_lines": 3, "strongest_line_cm-1": null, "as_calculated_for_the_unstable_structure": {"strongest_line_cm-1": 220, "its_intensity_km_per_mol": 429, "total_intensity_km_per_mol": 721, "highest_polar_longitudinal_frequency_cm-1": 238, "lines": [{"frequency_cm-1": -27, "symmetry": "T1g", "relative_intensity": null, "raman_active": false, "kinetic_energy": "Br 100%", "motion": "turns ReBr₆ groups"}, {"frequency_cm-1": 59, "symmetry": "T1u", "relative_intensity": 57, "raman_active": false, "kinetic_energy": "K 88%"}, {"frequency_cm-1": 62, "symmetry": "T2g", "relative_intensity": null, "raman_active": true, "kinetic_energy": "K 98%"}, {"frequency_cm-1": 76, "symmetry": "T2u", "relative_intensity": null, "raman_active": false, "kinetic_energy": "Br 100%", "motion": "bends ReBr₆ groups"}, {"frequency_cm-1": 111, "symmetry": "T2g", "relative_intensity": null, "raman_active": true, "kinetic_energy": "Br 98%", "motion": "bends ReBr₆ groups"}, {"frequency_cm-1": 117, "symmetry": "T1u", "relative_intensity": 11, "raman_active": false, "kinetic_energy": "Br 72%, Re 27%", "motion": "bends ReBr₆ groups"}, {"frequency_cm-1": 179, "symmetry": "Eg", "relative_intensity": null, "raman_active": true, "kinetic_energy": "Br 100%", "motion": "stretches Re–Br antisymmetrically"}, {"frequency_cm-1": 220, "symmetry": "T1u", "relative_intensity": 100, "raman_active": false, "kinetic_energy": "Br 57%, Re 43%", "motion": "stretches Re–Br antisymmetrically"}, {"frequency_cm-1": 222, "symmetry": "A1g", "relative_intensity": null, "raman_active": true, "kinetic_energy": "Br 100%", "motion": "stretches Re–Br symmetrically"}]}}, "structure": {"cell": {"a": 10.303}, "sites": [["K", "8c", 0.25, 0.25, 0.25], ["Re", "4a", 0, 0, 0], ["Br", "24e", 0.2439, 0, 0]], "relaxed_in": "r²SCAN+rVV10", "starting_structure": "a measured one from the Crystallography Open Database"}, "ground_state": {"method": "r²SCAN+rVV10", "program": "dft", "energy_above_hull_meV_per_atom": 0, "magnetic_order": "antiferromagnetic"}, "notes_on_the_results": {"notes": ["Those differ slightly, which adds to the error of any difference between the runs, and can by itself fail a check.", "The field's k-mesh was a little too coarse. So HSE06's response is corrected by half of the change that PBEsol+U shows from that mesh to a converged one, since HSE06's electronic permittivity changed by about that share in our tests. Uncorrected, the mean electronic permittivity is 3.52. In our tests HSE06's electronic permittivity was 5% below the measured one in MnO, and 7 to 25% below PBEsol+U's in four oxides.", "No line or strength counts as a value, since the structure is unstable.", "The Born charges, as means over directions and each element's atoms, are 1.26 for K, 3.40 for Re and −0.99 for Br. A line's dipole needn't follow from the mean Born charges, since their principal values run from −1.88 to −0.54 for Br. A flat surface's strongest phonon polariton, at which the permittivity is −1, lies at 234 cm⁻¹.", "An imaginary frequency means that in r²SCAN+rVV10 the crystal would distort along that vibration. Moving the atoms along the vibration at 27i cm⁻¹ would lower the space group to I4/m, R-3 or C2/m, or further, depending on how its components are combined."]}, "run_times": {"this_property": ["r²SCAN+rVV10 finite-difference Γ-point phonons with their ground state (18 atoms, 36 k-points, spin-polarised): 2.0 min on 16 vCPUs (Intel Xeon).", "r²SCAN+rVV10 single point with Berry-phase polarisation, 11 runs (18 atoms, 48 k-points, spin-polarised): 6 to 23 s each on 16 vCPUs (Intel Xeon), summing to 2.8 min.", "HSE06 single point (18 atoms, 8 k-points, spin-polarised): 13 s on 16 vCPUs (AMD EPYC).", "HSE06 DFPT permittivity and Born charges with their ground state (18 atoms, 8 k-points, spin-polarised): 5.8 min on 32 vCPUs (AMD EPYC).", "PBEsol+U single point, 2 runs (18 atoms, spin-polarised): 13 s (36 k-points) and 32 s (72 k-points) on 4 vCPUs.", "PBEsol+U single point with band energies, 2 runs (18 atoms, 72 k-points, spin-polarised): 13 s (bands at 22 k-points) and 15 s (bands at 29 k-points) on 16 vCPUs (Intel Xeon).", "PBEsol+U DFPT permittivity and Born charges with their ground state (18 atoms, 8 k-points, spin-polarised): 27 s on 16 vCPUs (AMD EPYC).", "PBEsol+U DFPT permittivity and Born charges with their ground state (18 atoms, 36 k-points, further k-points of its own for the field's response, spin-polarised): 42 s on 16 vCPUs (AMD EPYC).", "Together these used 4.9 vCPU-hours."]}}